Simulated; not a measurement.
{"formula": "Sc3SiC", "space_group": "P4/mbm", "property": "plasma frequency and Fermi velocity", "method": {"name": "r²SCAN", "program": "The DFT code and BoltzTraP2 26.3.1", "known_error": "In our tests on 28 metals, its plasma frequencies missed the measured ones by 13% in the median and were mostly too high, most of all in the magnets Fe and FeSn, at 1.7 and 2.6 times the measured."}, "notes": ["BoltzTraP2 interpolated the bands from 1914 irreducible k-points. The sums over the Fermi surface are at 300 K, without spin–orbit coupling. The plasma frequency is Drude's, unscreened. All electrons are taken to have one mean free path λ, which isn't calculated. Correlations that make electrons heavier are left out."], "values": {"plasma_frequency_eV": 2.92, "rms_fermi_velocity_1e5_m_per_s": 3.33, "resistivity_times_mean_free_path_1e-16_ohm_m2": 20.2, "lowest_plasma_frequency_eV": 2.8, "highest_plasma_frequency_eV": 3.16, "resistivity_times_mean_free_path_along_best_axis_1e-16_ohm_m2": 16.8, "resistivity_times_mean_free_path_along_worst_axis_1e-16_ohm_m2": 22.4}, "structure": {"cell": {"a": 6.243, "c": 4.43}, "sites": [["Sc", "2a", 0, 0, 0], ["Sc", "4h", 0.2306, 0.7306, 0.5], ["Si", "2d", 0, 0.5, 0], ["C", "2b", 0, 0, 0.5]], "relaxed_in": "r²SCAN", "starting_structure": "a calculated one from the Alexandria database"}, "ground_state": {"method": "r²SCAN", "program": "dft", "energy_above_hull_meV_per_atom": 0, "magnetic_order": "none"}, "notes_on_the_results": {"notes": ["The plasma frequency is 2.80 eV in the ab plane and 3.16 along c, with a root mean square of 2.92. On their own k-mesh, these sums have 0.51 states per eV and atom at the Fermi level.", "The resistivity times λ is 22.4 × 10⁻¹⁶ Ω m² in the ab plane and 16.8 along c, with a harmonic mean of 20.2."]}, "run_times": {"this_property": ["r²SCAN single point with band energies (10 atoms, 250 k-points, bands at 58 k-points): 15 s on 4 vCPUs (AMD EPYC).", "r²SCAN single point with band energies, 8 runs (10 atoms, 250 k-points): from 6 s (bands at 320 k-points) to 27 s (bands at 1,914 k-points) on 16 vCPUs (AMD EPYC), summing to 1.8 min.", "BoltzTraP2, band interpolation and Boltzmann transport, 5 runs (10 atoms, 5 bands): from 2 s (58 irreducible k-points) to 23 s (1,914 irreducible k-points) on 4 vCPUs (AMD EPYC), summing to 35 s.", "Together these used 32 vCPU-minutes."]}}